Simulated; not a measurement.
{"formula": "YbFeGe", "space_group": "C2/m", "property": "orbital make-up of the electronic states", "method": {"name": "r²SCAN, with Löwdin's projections of the states", "program": "our DFT code", "known_error": "In our tests on 61 crystals, our DFT code and VASP agreed within 0.05 eV on a centre and 1 point on a share nine times in ten, but another choice of orbitals often changes a share by 10 to 60% of itself, and typically moves a centre by 0.1 eV, or by 0.3 for an early metal's d and 0.7 for a metal's p."}, "notes": ["Our DFT code projects the states on free atoms' orbitals, made orthogonal by Löwdin's method, and our own script averages over energy, so counts and shares are approximate.", "A shell's centre is the mean energy of the middle 80% of its filled states, over all its element's atoms, and its marks are the means around their 10% and 90% points. Its count includes its share of the bonds, so a formally empty shell has one too.", "Energies are from the Fermi level, and states are counted down to −12 eV, or −17 for Yb 5d, Ge 4s and Ge 4p. A shell may have gaps between its marks, so its centre is a mean and needn't be a level. Weight in a distant band can pull a mark far out, and the centre too.", "Densities of states are of both spins, and are converged to about 5%, except beside narrow peaks and in dips. Those at the Fermi level are averaged over about 0.1 eV, so beside a steep edge they take in its tail.", "The rest of the states lies in shells that aren't named, such as most elements' outer s, or in no orbital, as between the atoms. Most metals' empty p shells aren't projected on, so their neighbours' counts and shares take in part of that weight.", "The d shell of Yb is wide enough to take in part of the neighbours' states, so its weight in the filled states and at the Fermi level can be too high.", "These states are calculated without spin–orbit coupling, which would split Yb 4f.", "The remaining notes are on the crystal's structure and ground state.", "A real form can lie above another if it is made at high pressure or temperature. DFT can also misrank two forms, as r²SCAN puts rutile above anatase, and hcp Co above bcc.", "r²SCAN binds trivalent Yb too weakly, by about 0.6 eV for each Yb atom beyond its usual error, and divalent YbCl₂ by 0.4, in our tests against measurement. It also puts Yb's filled 4f levels too high, which narrows the gap of a compound of divalent Yb or closes it. r²SCAN puts the magnetic metals Cr, Fe and Co too low in energy beside many of their compounds, so one that has been made can seem unstable, most of all where that element is among its competing phases.", "r²SCAN can give a metal moments that are too large, or that the real one lacks, and can choose the wrong order."], "caution": "The crystal's structure or ground state is in some doubt; see the notes after the results.", "structure": {"cell": {"a": 10.568, "b": 3.874, "c": 6.975, "beta": 125.05}, "sites": [["Yb", "4i", 0.0631, 0, 0.2921], ["Fe", "4i", 0.2852, 0, 0.9237], ["Ge", "4i", 0.351, 0, 0.3261]], "relaxed_in": "r²SCAN", "starting_structure": "a calculated one from the Materials Project"}, "values": {"filled_shells": {"Yb 5d": {"electrons_per_atom": 1.9, "centre_eV": -3.02, "lower_mark_eV": -9.2, "upper_mark_eV": -0.4}, "Yb 4f": {"electrons_per_atom": 13.7, "centre_eV": -0.38, "lower_mark_eV": -0.5, "upper_mark_eV": -0.2}, "Fe 3d": {"electrons_per_atom": 6.7, "centre_eV": -2.78, "lower_mark_eV": -4.3, "upper_mark_eV": -0.8}, "Ge 4s": {"electrons_per_atom": 1.3, "centre_eV": -9.0, "lower_mark_eV": -10.5, "upper_mark_eV": -4.4}, "Ge 4p": {"electrons_per_atom": 3.1, "centre_eV": -3.01, "lower_mark_eV": -5.4, "upper_mark_eV": -0.9}}, "states_at_the_fermi_level_per_eV_per_atom": 1.09, "mean_states_per_eV_per_atom_in_ranges_from_the_fermi_level": {"−1.5 to 0 eV": 3.74, "−0.3 to 0 eV": 4.39, "0 to 0.3 eV": 0.89, "0 to 1.5 eV": 0.8}, "shares_at_the_fermi_level_percent": {"Yb 4f": 37, "Fe 3d": 27, "Yb 5d": 18, "Ge 4p": 11, "Ge 4s": 1, "the rest": 6}, "states_at_the_fermi_level_per_eV_per_atom_of_its_element": {"Yb 5d": 0.59, "Yb 4f": 1.2, "Fe 3d": 0.9, "Ge 4s": 0.02, "Ge 4p": 0.35}}, "ground_state": {"method": "r²SCAN", "program": "our DFT code", "energy_above_hull_meV_per_atom": 233, "magnetic_order": "antiferromagnetic"}, "notes_on_the_results": {"notes": ["Within 1.5 eV of the Fermi level the density of states, per eV and atom and averaged over about 0.1 eV, is highest (14.53) at −0.40 eV. It stays above half of that from −0.53 to −0.23 eV. Within 1.5 eV of the Fermi level it is lowest (0.41) at +0.75 eV.", "The remaining notes are on the crystal's structure and ground state.", "Started from a learned potential's guess instead, DFT relaxes the crystal into another form, with space group C2/m and 18.79 Å³ per atom, which is 15 meV per atom lower.", "Another structure of this formula, one built by analogy in space group P4/nmm, lies 149 meV per atom below the crystal.", "Spin–orbit coupling takes the ground state's density of states at the Fermi level from 1.09 to 2.08 per eV per atom. So large a change may come from a sharp peak, and is then unreliable."]}, "run_times": {"this_property": ["Our DFT code, r²SCAN single point with density of states (12 atoms, 300 k-points, 1,944-point k-mesh for the density of states, spin-polarised): 3.5 min on 16 vCPUs (AMD EPYC)."]}}